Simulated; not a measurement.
{"formula": "CsN3O4", "space_group": "Pca2_1", "property": "surface energy and band edges", "of": {"face": "(0 1 0)", "termination": "Cs, with O at 0.29 Å, O at 0.76 Å and N at 1.26 Å beneath it as cut"}, "method": {"name": "r²SCAN on a slab, with HSE06 for the band edges that are marked so", "program": "dft", "known_error": "In our tests on ten faces, ionisation energies were on average 0.4 eV off in HSE06 and 0.8 in r²SCAN, and up to 1.1 and 1.7 too low (MgO), and seven faces' affinities 0.3 and 0.4 eV off on average, and up to 0.9 and 1.2; the surface energy is untested."}, "notes": ["The band edges are the crystal's own, and leave out the face's states in the gap.", "The cut isn't flat, but goes round some atoms.", "The cut breaks 14.8 Cs–O (3.15 to 3.52 Å) and 3.0 Cs–N (3.30 Å) bonds per nm², for the two new faces together.", "The slab is bare and stoichiometric. A learned potential (PET-OMat) chose its cut and starting positions, from which r²SCAN relaxed it, with its middle held. A reconstruction may have been missed.", "The remaining notes are on the crystal's structure and ground state.", "The gap in r²SCAN is typically 20 to 30% too narrow, by our tests."], "caution": "Some of these results are doubtful; see the notes after them.", "structure": {"cell": {"a": 14.88, "b": 7.783, "c": 9.088}, "sites": [["Cs", "4a", 0.0396, 0.0737, 0], ["Cs", "4a", 0.1555, 0.4274, 0.4021], ["N", "4a", 0.0616, 0.6581, 0.9045], ["N", "4a", 0.089, 0.5894, 0.774], ["N", "4a", 0.1089, 0.604, 0.0256], ["N", "4a", 0.1993, 0.0715, 0.6844], ["N", "4a", 0.199, 0.9392, 0.3413], ["N", "4a", 0.2138, 0.9566, 0.7959], ["O", "4a", 0.0327, 0.609, 0.6741], ["O", "4a", 0.1022, 0.7022, 0.1317], ["O", "4a", 0.1184, 0.1093, 0.671], ["O", "4a", 0.1377, 0.0394, 0.309], ["O", "4a", 0.1475, 0.4643, 0.0322], ["O", "4a", 0.1631, 0.525, 0.7527], ["O", "4a", 0.1883, 0.8188, 0.4278], ["O", "4a", 0.2428, 0.1269, 0.1005]], "relaxed_in": "r²SCAN", "starting_structure": "a measured one from the Crystallography Open Database", "slab": {"atoms": 192, "thickness_A": 23.4, "surface_cell": {"a": 9.09, "b": 14.88, "gamma": 90.0}}}, "values": {"surface_energy_J_per_m2": 0.16, "ionisation_energy_eV": 6.14, "electron_affinity_eV": 2.75, "ionisation_energy_hse06_eV": 6.94, "electron_affinity_hse06_eV": 2.34, "gap_at_face_eV": 2.75, "filled_surface_states_above_valence_top_eV": 0.31, "empty_surface_states_below_conduction_bottom_eV": 0.33, "tensile_surface_stress_averaged_over_directions_N_per_m": 0.0, "outer_atoms_move_out_from_slab_middle_A": {"Cs": -0.3}}, "ground_state": {"method": "r²SCAN", "program": "dft", "energy_above_hull_meV_per_atom": 248, "magnetic_order": "none"}, "notes_on_the_results": {"notes": ["Relaxing moves O atoms by up to 1.6 Å, so the values are of a face that has rearranged, and may no longer end as it was cut.", "Another cut of this face gives 0.1 J/m², as the mean of its two sides."]}, "run_times": {"this_property": ["The learned potential PET-OMat, first guess at the structure, which DFT may not use (64 atoms): 38 s on 4 vCPUs (Intel Xeon).", "The learned potential PET-OMat, screening and relaxations of candidate slabs, 4 runs: from 5.5 min (at most 128 atoms, 1 face) to 21 min (at most 128 atoms, 9 faces) on 16 vCPUs, summing to 56 min.", "r²SCAN single point, 14 runs (cell with vacuum): from 19 s (64 atoms, 4 k-points) to 7.3 min (192 atoms, 6 k-points) on 16 vCPUs, summing to 38 min.", "r²SCAN single point, 5 runs: from 37 s (64 atoms, 18 k-points) to 4.8 min (128 atoms, 6 k-points, cell with vacuum) on 4 vCPUs, summing to 8.0 min.", "r²SCAN relaxation in a fixed cell, 9 runs (cell with vacuum): from 81 s (192 atoms, 2 k-points, 10 steps) to 5.5 min (192 atoms, 2 k-points, 9 steps) on 16 vCPUs, summing to 30 min.", "r²SCAN relaxation in a fixed cell (64 atoms, 6 k-points, cell with vacuum, 12 steps): 6.7 min on 4 vCPUs (Intel Xeon Platinum 8124M).", "r²SCAN single point with band energies, 6 runs: from 7 s (64 atoms, 8 k-points, bands at 1 k-point) to 16 min (192 atoms, 6 k-points, bands at 12 k-points, cell with vacuum) on 16 vCPUs, summing to 35 min.", "HSE06 single point (64 atoms, 4 k-points): 29 s on 32 vCPUs (Intel Xeon).", "HSE06 single point, 5 runs (cell with vacuum): from 91 s (64 atoms, 4 k-points) to 5.2 min (128 atoms, 2 k-points) on 16 vCPUs (Intel Xeon), summing to 19 min.", "Together these used 49 vCPU-hours.", "These runs were for 5 cuts of its faces together."]}}